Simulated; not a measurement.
{"formula": "SrMgAgIn2", "space_group": "Imm2", "property": "plasma frequency and Fermi velocity", "method": {"name": "r²SCAN", "program": "The DFT code and BoltzTraP2 26.3.1", "known_error": "In our tests on 28 metals, its plasma frequencies missed the measured ones by 13% in the median and were mostly too high, most of all in the magnets Fe and FeSn, at 1.7 and 2.6 times the measured."}, "notes": ["BoltzTraP2 interpolated the bands from 613 irreducible k-points. The sums over the Fermi surface are at 300 K, without spin–orbit coupling. The plasma frequency is Drude's, unscreened. All electrons are taken to have one mean free path λ, which isn't calculated. Correlations that make electrons heavier are left out."], "values": {"plasma_frequency_eV": 5.28, "rms_fermi_velocity_1e5_m_per_s": 7.56, "resistivity_times_mean_free_path_1e-16_ohm_m2": 13.8, "lowest_plasma_frequency_eV": 5.15, "highest_plasma_frequency_eV": 5.4, "resistivity_times_mean_free_path_along_best_axis_1e-16_ohm_m2": 12.7, "resistivity_times_mean_free_path_along_worst_axis_1e-16_ohm_m2": 14.6}, "structure": {"cell": {"a": 4.519, "b": 4.654, "c": 12.53}, "sites": [["Sr", "2a", 0, 0, 0], ["Mg", "2b", 0, 0.5, 0.2428], ["Ag", "2a", 0, 0, 0.6084], ["In", "2a", 0, 0, 0.3886], ["In", "2b", 0, 0.5, 0.7373]], "relaxed_in": "r²SCAN", "starting_structure": "a calculated one from the Alexandria database"}, "ground_state": {"method": "r²SCAN", "program": "dft", "energy_above_hull_meV_per_atom": 74, "magnetic_order": "none"}, "notes_on_the_results": {"notes": ["The plasma frequency is 5.40 eV along c, 5.29 along a and 5.15 along b, with a root mean square of 5.28. On their own k-mesh, these sums have 0.49 states per eV and atom at the Fermi level.", "The resistivity times λ is 12.7 × 10⁻¹⁶ Ω m² along a, 14.3 along b and 14.6 along c, with a harmonic mean of 13.8."]}, "run_times": {"this_property": ["r²SCAN single point with band energies, 2 runs (5 atoms, 432 k-points): 21 s (bands at 110 k-points) and 32 s (bands at 258 k-points) on 4 vCPUs (AMD EPYC).", "r²SCAN single point with band energies, 3 runs (5 atoms, 432 k-points): from 14 s (bands at 613 k-points) to 18 s (bands at 320 k-points) on 16 vCPUs (AMD EPYC), summing to 47 s.", "BoltzTraP2, band interpolation and Boltzmann transport, 3 runs (5 atoms, 4 bands): from 10 s (110 irreducible k-points) to 12 s (258 irreducible k-points) on 4 vCPUs (AMD EPYC), summing to 33 s.", "Together these used 18 vCPU-minutes."]}}